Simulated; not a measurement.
{"formula": "IrSb2", "space_group": "P2_1/c", "property": "lattice thermal conductivity", "of": {"temperature_K": 300}, "method": {"name": "the phonons' Boltzmann equation with three-phonon, four-phonon and isotope scattering, and wave-like tunnelling between branches, on forces from r²SCAN", "program": "Our DFT code, phono3py 4.13 and FourPhonon 1.3, with our own scripts for the force constants", "known_error": "In our test of r²SCAN near 300 K on 44 crystals that are bonded in three dimensions, it lay typically 13% above single crystals' measured values and 50% above polycrystals', and one in ten was off by a factor of 2."}, "notes": ["The conductivity is a mean over directions, for the perfect lattice as it is at 0 K, whether or not that survives to this temperature.", "The force constants were fitted to the forces in 118 randomly displaced supercells, with Born charges found by perturbation theory in our DFT code with r²SCAN.", "The strongest bonds set the cubic forces' share, which says little of a loosely held atom.", "The carriers' medians are weighted by the heat that each mode carries, and that of the free path needn't be the product of the other two. These medians follow whichever modes still carry the heat, so more scattering can raise them.", "Branches are counted from the lowest at each wavevector.", "The phonons' mesh has 729 wavevectors, and a listed mode's share of the heat is that of all its equivalent wavevectors together. The modes nearest Γ also stand for the longer waves that the mesh misses, so their shares, and those of the lowest frequencies, depend on the mesh.", "The grains' walls are taken to scatter every phonon. The values by axis within one grain have the bulk crystal's tunnelling.", "An element's sites are numbered in the order in which the structure lists them.", "Wavevectors q are in the reciprocal axes of the conventional cell.", "The values leave out spin–orbit coupling."], "caution": "The crystal's structure or ground state is in some doubt; see the notes after the results.", "structure": {"cell": {"a": 6.647, "b": 6.594, "c": 6.746, "beta": 114.76}, "sites": [["Ir", "4e", 0.2287, 0.0007, 0.21], ["Sb", "4e", 0.1555, 0.6372, 0.3225], ["Sb", "4e", 0.3505, 0.1338, 0.6223]], "relaxed_in": "r²SCAN", "starting_structure": "a calculated one from the Materials Project"}, "values": {"conductivity_W_per_m_K": 18, "conductivity_by_axis_W_per_m_K": {"a": 18, "b": 19, "c": 20}, "principal_conductivities_W_per_m_K": [15, 19, 20], "isotopically_pure_conductivity_W_per_m_K": 19, "conductivity_in_100_nm_grains_W_per_m_K": 8.7, "conductivity_by_axis_within_one_100_nm_grain_W_per_m_K": {"a": 8.2, "b": 9.6, "c": 8.9}, "frequency_below_which_heat_is_carried_in_100_nm_grains_cm-1": {"50%": 78, "90%": 141}, "percent_of_heat_by_the_lowest_three_branches_in_100_nm_grains": 52, "lattice_thermal_diffusivity_mm2_per_s": 10, "isochoric_heat_capacity_MJ_per_m3_K": 1.77, "heat_carriers": {"median_free_path_nm": 96, "median_speed_km_per_s": 2.3, "median_lifetime_ps": 39, "percent_of_heat_capacity_that_carries_half_the_heat": 2.0}, "frequency_below_which_heat_is_carried_cm-1": {"50%": 59, "90%": 120}, "percent_of_heat_by_frequency_cm-1": {"0 to 20": 6, "20 to 40": 26, "40 to 60": 18, "60 to 80": 20, "80 to 100": 11, "100 to 120": 8, "120 to 140": 4, "140 to 160": 3, "over 160": 3}, "percent_of_heat_by_branch": {"1": 27, "2": 20, "3": 22, "4": 5, "5": 4, "6": 3, "7 to 36": 19}, "modes_that_carry_the_most_heat": [{"branch": 3, "at": "q = (1/9, 0, −1/9)", "equivalent_wavevectors": 2, "frequency_cm-1": 30, "speed_km_per_s": 4.5, "lifetime_ps": 260, "percent_of_heat": 2.3}, {"branch": 3, "at": "q = (0, 0, 1/9)", "equivalent_wavevectors": 2, "frequency_cm-1": 29, "speed_km_per_s": 4.7, "lifetime_ps": 180, "percent_of_heat": 1.7}, {"branch": 3, "at": "q = (0, 1/9, 0)", "equivalent_wavevectors": 2, "frequency_cm-1": 29, "speed_km_per_s": 5.1, "lifetime_ps": 140, "percent_of_heat": 1.5}, {"branch": 2, "at": "q = (1/9, 1/9, −1/9)", "equivalent_wavevectors": 4, "frequency_cm-1": 24, "speed_km_per_s": 2.8, "lifetime_ps": 220, "percent_of_heat": 1.2}, {"branch": 3, "at": "q = (0, 1/9, 1/9)", "equivalent_wavevectors": 4, "frequency_cm-1": 39, "speed_km_per_s": 4.7, "lifetime_ps": 78, "percent_of_heat": 1.2}, {"branch": 3, "at": "q = (1/9, 0, 0)", "equivalent_wavevectors": 2, "frequency_cm-1": 28, "speed_km_per_s": 4.5, "lifetime_ps": 150, "percent_of_heat": 1.2}, {"branch": 3, "at": "q = (1/9, 1/9, 0)", "equivalent_wavevectors": 4, "frequency_cm-1": 38, "speed_km_per_s": 4.6, "lifetime_ps": 80, "percent_of_heat": 1.2}, {"branch": 1, "at": "q = (0, 1/9, 0)", "equivalent_wavevectors": 2, "frequency_cm-1": 13, "speed_km_per_s": 2.4, "lifetime_ps": 490, "percent_of_heat": 1.1}], "heat_capacity_weighted_anharmonic_linewidth_percent_of_frequency": 0.23, "cubic_forces_at_classical_thermal_displacements_percent_of_harmonic": 13, "four_phonon_percent_of_heat_carrying_phonons_scattering": 4, "tunnelling_percent_of_conductivity": 0}, "ground_state": {"method": "r²SCAN", "program": "our DFT code", "energy_above_hull_meV_per_atom": 0, "magnetic_order": "none"}, "notes_on_the_results": {"notes": ["The direction of the lowest principal value lies 21° from the normal to b and c.", "The conductivity would be 5% higher without four-phonon scattering, and 1% lower in the relaxation-time approximation.", "Our own correction for the longest sound waves, which phono3py's mesh samples poorly, gives 10% of the conductivity.", "By the fitted force constants, the lowest optical mode at Γ is 73 cm⁻¹, with 72% of its kinetic energy on Sb (38% on Sb1 and 33% on Sb2) and 28% on Ir; and the lowest mode of the waves that double the cell, at q = (1/2, 0, 0), is 51 cm⁻¹, moving the atoms mostly along c, with 58% of its kinetic energy on Sb (33% on Sb1 and 24% on Sb2) and 42% on Ir.", "A separate calculation of its harmonic spectrum, by frozen waves, found no imaginary mode at its own wavevectors.", "The remaining notes are on the crystal's structure and ground state.", "An estimate puts this formula's other structure higher. It rests on a stored DFT result in ABINIT's r²SCAN, shifted by a fit to the scale of our DFT code's r²SCAN. Only the shift depends on a structure that a learned potential relaxed.", "Without spin–orbit coupling, a narrow gap in r²SCAN of a compound of Sb, Te, Hg or Tl can be too wide as well as too narrow."]}, "run_times": {"this_property": ["Drawing of randomly displaced supercells: 2 s on 4 vCPUs (AMD EPYC).", "Our DFT code, r²SCAN single point, 102 runs: from 12 s (48 atoms, 6 k-points) to 50 s (60 atoms, 16 k-points) on 16 vCPUs (AMD EPYC), summing to 38 min.", "Our DFT code, r²SCAN single point, 20 runs (36 atoms): from 42 s (2×2×2 k-mesh) to 62 s (9 k-points) on 4 vCPUs (AMD EPYC), summing to 17 min.", "Our DFT code, r²SCAN DFPT permittivity and Born charges with their ground state (12 atoms, 96 k-points, 288-point k-mesh for the density and further k-points of its own for the field's response): 3.0 min on 16 vCPUs (AMD EPYC).", "phono3py and FourPhonon, phonon Boltzmann transport with three-phonon scattering and randomly sampled four-phonon processes, after a fit of force constants to given forces (12 atoms, 729 three-phonon q-points): 6.4 min on 16 vCPUs (Intel Xeon).", "Together these used 14 vCPU-hours."]}}